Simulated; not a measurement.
{"material": "rutile TiO₂ with 1 S for O in 8 formula units, stress-free", "wanted": "its permittivity, soft modes and gap, as a capacitor's dielectric", "series": ["rutile TiO₂ with n times 1 S for O, in the lowest arrangement found, stress-free: the share changes", "rutile TiO₂ with n times 1 S for O, with its cations in a quasi-random order, stress-free: the share changes"], "method": "Plane-wave PAW DFT in VASP 6.6.1 (a patched build, r10), at 0 K and without spin, in a neutral periodic cell, Ti₈O₁₅S. It has a cutoff of 600 eV, mostly the GW potentials, a correction for Pulay stress, and 16 k-points, moved a quarter of a step off Γ. The learned potential PET-MAD searched for distortions from 34 shaken starts, and PBEsol relaxed its lowest 2 minima and went on from the lowest. Each functional relaxed the atoms and the lattice itself, and went on downhill wherever a vibration at Γ was unstable, alone or with a strain, whose stiffness was taken from the learned potential. So only distortions with this cell's period were tried. Force constants are by central differences: along all 69 directions in PBEsol, and along the soft and polar ones (11 in r²SCAN+rVV10 and 13 in the LDA) in the others, with PBEsol's between the rest. Optical permittivities and Born charges are by perturbation theory, which VASP doesn't have for meta-GGAs. So each permittivity that is labelled r²SCAN+rVV10 has that functional's structure and forces, but PBEsol's optical part and Born charges on that structure. For fields of 1 MV/cm, the atoms are relaxed at fixed strain under the field's forces on their zero-field Born charges, with the symmetry that the field leaves. Gaps are on a finer mesh through Γ. A hybrid's is for the r²SCAN+rVV10 structure, as PBEsol's gap there plus the hybrid's change from it on a coarse mesh. The dielectric-dependent hybrid is PBE0 with its share of exact exchange set to 1 over PBEsol's mean optical permittivity there.", "definitions": "Permittivities are relative and at fixed strain, for one domain with classical ions at 0 K, and have no part from moving walls, hopping defects or carriers. a, b and c are the conventional axes of the ideal rutile structure, as this cell deforms them. Where it shears them, values along a, b and c are along the three perpendicular directions that lie nearest to them. A mean is a third of the trace. A numerical range is for every force constant being 0.1 eV/Å² stiffer or softer, and a permittivity is given as over a value where a direction that carries a dipole is too flat to resolve. The permittivity between two fields is the change in electric displacement over the change in field, each applied to the relaxed cell. An axis's soft mode is the lowest transverse vibration that gives at least a tenth of the ions' permittivity along it, or else the one that gives most. Where several give about a tenth, a slight change in the forces can change which that is. A negative frequency is an imaginary one. A polar distortion is one that allows a polarisation which the ions on their ideal sites wouldn't, and may be only a dopant's off-centring. Shifts are from the nearest ideal sites, less the anions' mean shift. Their polarisation has no part from the electrons, and includes that of the atoms that move around a dopant or vacancy, which isn't ferroelectricity. Space groups hold within 0.012 Å, and coordinations are Hoppe's effective ones. A cell's framework is the bonds of the cations on Ti's sites, up to 1.3 times each one's mean length. The cell counts as its phase while it keeps most of the ideal framework's bonds, gains few others, and keeps roughly its shape, so it may be tilted, distorted, or rebuilt around a dopant.", "known_errors": ["Against measurements, where the first method is judged by marks that were set beforehand. In these checks alone, a cell with any polar distortion counts as having a 1/ε of 0, since none of the measured crystals is ferroelectric.", "1/ε of rutile, anatase, SnO₂ and GeO₂ at room temperature, in r²SCAN+rVV10, PBEsol and the LDA: 7 values are off by a mean 27%, 31% and 21%, or with signs −23%, −31% and −19% (mark 20%). That misses.", "1/ε of rutile, titanates and BaZrO₃ under 50 K, in r²SCAN+rVV10, PBEsol and the LDA: 6 values are off by a mean 32%, 49% and 31%, or with signs −27%, −49% and −2.7% (mark 20%). That misses.", "1/ε between undoped oxides or their axes, in r²SCAN+rVV10, PBEsol and the LDA: 20 changes are off by 23%, 24% and 26% of their mean size (mark 50%); the sign is right in 20, 20 and 20 of 20 (mark 80%). That passes. Scored again afterwards, with each polar cell's own permittivity: 20 changes are off by 24%, 26% and 26% of their mean size; the sign is right in 20, 19 and 20 of 20.", "1/ε with doping or alloying, in rutile, perovskites and MgO, where Al in rutile has only a sign, in r²SCAN+rVV10, PBEsol and the LDA: 7 changes are off by 132%, 122% and 136% of their mean size (mark 50%); the sign is right in 8, 5 and 7 of 10 (mark 80%). That misses. Scored again afterwards, with each polar cell's own permittivity: 7 changes are off by 62%, 72% and 63% of their mean size; the sign is right in 8, 6 and 7 of 10.", "SrTiO₃'s permittivity between ±1 MV/cm at room temperature, from a fit that is probably extrapolated, and which of two directions in rutile a field lowers more, in r²SCAN+rVV10, PBEsol and the LDA: 1 value is off by 39%, 54% and 17%, or with signs 39%, 54% and 17% (mark 30%); the sign is right in 1, 1 and 1 of 1 (mark 100%). That misses.", "Undoped oxides' soft modes at room temperature, in r²SCAN+rVV10, PBEsol and the LDA: 11 values are off by a mean 17%, 27% and 15%, or with signs −14%, −27% and −9% (mark 15%). That misses.", "Undoped oxides' lattice constants at room temperature, in r²SCAN+rVV10, PBEsol and the LDA: 12 values are off by a mean 0.2%, 0.3% and 1.2%, or with signs −0.2%, −0.3% and −1.2% (mark 0.5%). That passes.", "Undoped oxides' optical permittivity, which for the first method is PBEsol's on its structure, in r²SCAN+rVV10, PBEsol and the LDA: 7 values are off by a mean 15%, 16% and 15%, or with signs 15%, 16% and 15% (mark 10%). That misses.", "Undoped oxides' gaps, mostly optical ones, in HSE06, the dielectric-dependent hybrid, r²SCAN+rVV10, PBEsol and the LDA: 18 values are off by a mean 8%, 6%, 29%, 42% and 40%, or with signs −2.6%, 3.0%, −29%, −42% and −40% (mark 10%); 11 changes are off by 38%, 20%, 38%, 48% and 43% of their mean size (mark 50%); the sign is right in 10, 11, 10, 9 and 10 of 11 (mark 80%). That passes.", "Undoped rutile TiO₂ is much too soft here. Its permittivity in r²SCAN+rVV10 is about 270 along a and 440 along c, against a measured 90 and 167 at room temperature, and 115 and 251 at 4 K (Samara and Peercy). So it probably turns polar too readily with strain or dopants. In PBEsol even the stress-free crystal distorts, by its vibration at (½, ½, ¼), which the real one doesn't.", "A ferroelectric cell's permittivity is that of one frozen domain. So a dopant or strain that makes it more polar can lower it here, and yet raise it at room temperature, by bringing the Curie point nearer. No such permittivity has a check against measurements.", "A finer k-mesh moved a soft mode's force constant by up to 0.1 eV/Å² in rutile, anatase and SrTiO₃, which is about 3% of a permittivity of 100, and 30% of one of 1,000. Equivalent axes can differ by as much. Four cases were repeated whole on finer meshes, which moved their gaps by under 1%.", "In the first 63 repeats in Quantum ESPRESSO, with other potentials, PBEsol's 1/ε differed by a median 3%. Soft crystals differed more: KTaO₃'s permittivity was about 330 here and 2,500 there, and BaO's 109 and 75.", "A doped cell is one arrangement, and not an average over them. So the arrangement, and the cell's shape, can decide the sign of a change, and of a trend with the share.", "The learned potential slightly favours polar forms. Of the first 135 cells that were searched again from another seed, two ended lower, by 1 and 4 meV per formula unit. "], "doubts": ["Some of these results are doubtful; see the notes after them."], "static_permittivity_along_a_b_c": {"r²SCAN+rVV10": [69.2, 66.5, 104], "PBEsol": [63.7, 60.1, 95.2], "LDA": [66.4, 68.8, 128]}, "mean_static_permittivity": {"r²SCAN+rVV10": 79.8, "PBEsol": 73.0, "LDA": 87.8}, "principal_static_permittivities": {"r²SCAN+rVV10": [31.7, 104, 104], "PBEsol": [27.4, 95.2, 96.4], "LDA": [41.6, 93.7, 128]}, "optical_permittivity_along_a_b_c": {"PBEsol on the r²SCAN+rVV10 structure": [7.42, 7.39, 9.32], "PBEsol": [7.18, 7.14, 9.14], "LDA": [7.88, 7.85, 9.78]}, "along c (the most polarisable axis in PBEsol)": {"static_permittivity's_numerical_range": {"r²SCAN+rVV10": [101, 107], "PBEsol": [93.0, 97.6], "LDA": [123, 133]}, "permittivity_between_fields_of_±1_MV_per_cm": {"r²SCAN+rVV10": 105, "PBEsol": 96.1, "LDA": 132}, "polarisation_gained_in_each_field_uC_per_cm2": {"r²SCAN+rVV10": [9.21, 9.21], "PBEsol": [8.42, 8.42], "LDA": [11.57, 11.57]}, "energy_stored_in_each_field_J_per_cm3": {"r²SCAN+rVV10": [4.63, 4.63], "PBEsol": [4.22, 4.22], "LDA": [5.86, 5.86]}}, "soft_mode_along_a_b_c_per_cm": {"r²SCAN+rVV10": [92, 76, 118], "PBEsol": [90, 90, 131], "LDA": [89, 80, 108]}, "its_share_of_the_ions'_permittivity": {"r²SCAN+rVV10": [0.21, 0.11, 0.14], "PBEsol": [0.18, 0.16, 0.11], "LDA": [0.14, 0.11, 0.28]}, "the_cell's_lowest_and_highest_optical_vibration_per_cm": {"PBEsol": [76, 782]}, "gap_eV": {"r²SCAN+rVV10": 1.77, "PBEsol": 1.5, "LDA": 1.38, "HSE06": 2.69, "dielectric-dependent hybrid": 2.44}, "dielectric-dependent_hybrid's_share_of_exact_exchange": 0.124, "space_group": {"r²SCAN+rVV10": "Cm, with a polar distortion", "PBEsol": "Cm, with a polar distortion", "LDA": "Cm, with a polar distortion"}, "a_b_c_A": {"r²SCAN+rVV10": [4.704, 4.718, 2.982], "PBEsol": [4.731, 4.752, 2.964], "LDA": [4.634, 4.658, 2.956]}, "angles_deg": {"r²SCAN+rVV10": [90.0, 90.0, 86.4], "PBEsol": [90.0, 90.0, 85.8], "LDA": [90.0, 90.0, 87.2]}, "volume_per_formula_unit_A3": {"r²SCAN+rVV10": 33.03, "PBEsol": 33.23, "LDA": 31.86}, "mean_polar_shift_of_Ti_along_a_b_c_A": {"r²SCAN+rVV10": [-0.11, -0.1, 0.0], "PBEsol": [-0.119, -0.114, 0.0], "LDA": [-0.094, -0.072, 0.0]}, "polarisation_of_the_ions'_shifts_by_formal_charges_uC_per_cm2": {"r²SCAN+rVV10": 28.7, "PBEsol": 31.7, "LDA": 23.7}, "what_explains_them_in_r²SCAN+rVV10": {"by_element": {"Ti": {"mean_bond_A": 1.945, "shortest_bond_A": 1.823, "coordination": 5.2, "largest_shift_A": 0.34, "mean_PBEsol_born_charge_along_a_b_c_e": [5.6, 5.57, 7.35]}, "O": {"largest_shift_A": 0.16, "mean_PBEsol_born_charge_along_a_b_c_e": [-2.85, -2.81, -3.74]}, "S": {"largest_shift_A": 0.12, "mean_PBEsol_born_charge_along_a_b_c_e": [-2.03, -2.41, -2.75]}}, "framework's_bonds": {"ideal": 48, "lost": 0, "new": 0}, "valence_edge": {"over_the_mean_potential_at_the_oxygen_cores_eV": 123.52, "elements'_shares": {"O": 0.59, "S": 0.28, "Ti": 0.14}}, "conduction_edge": {"over_the_mean_potential_at_the_oxygen_cores_eV": 125.28, "elements'_shares": {"Ti": 0.94, "O": 0.06}}}, "changes": {"from": "rutile TiO₂, stress-free", "1000 over the mean static permittivity": {"r²SCAN+rVV10": 9.4, "PBEsol": 11.6, "LDA": 7.3, "methods_agree_on_the_sign": "yes"}, "the permittivity between fields of ±1 MV/cm along the most polarisable axis": {"r²SCAN+rVV10": -199.0, "PBEsol": -318.9, "LDA": -140.0, "methods_agree_on_the_sign": "yes"}, "the gap, in eV": {"r²SCAN+rVV10": -0.44, "PBEsol": -0.37, "LDA": -0.46, "HSE06": -0.71, "dielectric-dependent hybrid": -0.56, "methods_agree_on_the_sign": "yes"}}, "second_code": {"method": "PBEsol in Quantum ESPRESSO 7.5, with PseudoDojo's norm-conserving potentials at 100 Ry, on VASP's PBEsol structure and k-points. It has its own optical permittivity, Born charges and forces, with the ions free only along VASP's responses to fields. A negative inverse means that this structure is unstable there.", "1000_over_each_principal_static_permittivity": {"VASP": [10.4, 10.5, 36.5], "Quantum ESPRESSO": [10.6, 10.6, 36.9]}, "mean_optical_permittivity": {"VASP": 7.82, "Quantum ESPRESSO": 7.72}, "its_pressure_less_VASP's_GPa": -0.5}, "r²SCAN+rVV10_structure": {"cell_A": [[4.85, 4.864, 0.0], [4.554, -4.567, 0.0], [-4.702, -0.148, -5.964]], "fractional_positions": {"Ti": "0.3663 0.8953 0.7704; 0.0958 0.6249 0.2296; 0.8612 0.3622 0.7454; 0.2142 0.2574 0.5000; 0.6158 0.1168 0.2546; 0.9645 0.0050 0.9981; 0.8010 0.7254 0.5000; 0.4664 0.5070 0.0019", "O": "0.3619 0.1867 0.7544; 0.3635 0.5709 0.7536; 0.0739 0.7524 0.5000; 0.1099 0.3173 0.2464; 0.1074 0.9323 0.2456; 0.1977 0.5051 0.0058; 0.9022 0.0702 0.7544; 0.9009 0.6809 0.7553; 0.5679 0.2460 0.5000; 0.9488 0.2532 0.5000; 0.6456 0.4256 0.2447; 0.3239 0.0089 0.0217; 0.6919 0.9993 0.9942; 0.6478 0.8158 0.2456; 0.8021 0.4872 0.9783", "S": "0.4694 0.7543 0.5000"}}, "notes_on_the_results": {"doubts": ["In r²SCAN+rVV10, PBEsol and the LDA the cell is polar, so its permittivity may be a frozen ferroelectric's, and far from that at room temperature."]}, "run_times": ["a search with the learned potential PET-MAD, 3 runs (24 atoms): 79 to 138 s each on 16 vCPUs (AMD EPYC, Intel Xeon).", "PBEsol permittivity and Born charges by perturbation theory in Quantum ESPRESSO (24 atoms): 3,755 s on 16 vCPUs (AMD EPYC).", "PBEsol forces on displaced atoms in Quantum ESPRESSO, 3 runs (24 atoms): 695 to 995 s each on 16 vCPUs (AMD EPYC)."]}